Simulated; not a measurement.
{"formula": "C14H14CdN2O5S2", "space_group": "C2/c", "property": "electric field gradients and quadrupole couplings", "method": {"name": "r²SCAN+rVV10", "program": "dft", "known_error": "In our tests on 74 crystals, 83 quadrupole couplings of various elements lay typically 10% from the measured ones, and within 25% four times in five, though small ones can be far off."}, "notes": ["The gradients are for atoms at rest. Vzz is the tensor's principal value of largest size. A coupling is the size of eQVzz/h, for the isotope's tabulated quadrupole moment Q (Stone, IAEA, INDC(NDS)-0833, 2021). A site's number counts its element's sites in the structure's order.", "Our tests had no ²H, and no ¹⁴N in a molecule. Where water or a CH₃, NH₃ or NH₄ group turns, a measured coupling is an average, and can be far smaller.", "The remaining notes are on the crystal's structure and ground state.", "The gap in r²SCAN+rVV10 is typically 20 to 30% too narrow, by our tests."], "caution": "Some of these results are doubtful; see the notes after them.", "structure": {"cell": {"a": 21.409, "b": 6.562, "c": 15.482, "beta": 133.46}, "sites": [["N", "8f", 0.0626, 0.2132, 0.1743], ["H", "8f", 0.045, 0.2496, 0.8132], ["H", "8f", 0.0616, 0.0961, 0.6505], ["H", "8f", 0.0694, 0.4746, 0.692], ["H", "8f", 0.1466, 0.0735, 0.5945], ["H", "8f", 0.154, 0.4233, 0.64], ["H", "8f", 0.2238, 0.041, 0.442], ["H", "8f", 0.255, 0.3832, 0.6442], ["Cd", "4e", 0, 0.1962, 0.25], ["C", "8f", 0.0838, 0.0495, 0.1471], ["C", "8f", 0.0876, 0.3964, 0.1695], ["C", "8f", 0.1318, 0.0616, 0.1179], ["C", "8f", 0.1354, 0.4239, 0.1404], ["C", "8f", 0.1452, 0.3831, 0.4547], ["C", "8f", 0.1601, 0.2528, 0.1159], ["C", "8f", 0.2296, 0.473, 0.5666], ["O", "4e", 0, 0.8429, 0.25], ["O", "8f", 0.086, 0.4964, 0.3713], ["O", "8f", 0.14, 0.1913, 0.4505], ["S", "8f", 0.2262, 0.2604, 0.088]], "relaxed_in": "r²SCAN+rVV10", "starting_structure": "a measured one from the Crystallography Open Database"}, "values": {"sites": {"N": {"Vzz_1e21_V_per_m2": -6.71, "asymmetry": 0.04, "Vzz_axis": "at 59° to its shortest bond (to C)", "isotope": "14N", "quadrupole_coupling_size_MHz": 3.32, "highest_NQR_line_MHz": 2.52}, "H1": {"Vzz_1e21_V_per_m2": 3.54, "asymmetry": 0.12, "isotope": "2H", "quadrupole_coupling_size_MHz": 0.244, "highest_NQR_line_MHz": 0.191}, "H2": {"Vzz_1e21_V_per_m2": 2.8, "asymmetry": 0.07, "isotope": "2H", "quadrupole_coupling_size_MHz": 0.194, "highest_NQR_line_MHz": 0.149}, "H3": {"Vzz_1e21_V_per_m2": 2.78, "asymmetry": 0.08, "isotope": "2H", "quadrupole_coupling_size_MHz": 0.192, "highest_NQR_line_MHz": 0.148}, "H4": {"Vzz_1e21_V_per_m2": 2.81, "asymmetry": 0.08, "isotope": "2H", "quadrupole_coupling_size_MHz": 0.194, "highest_NQR_line_MHz": 0.149}, "H5": {"Vzz_1e21_V_per_m2": 2.93, "asymmetry": 0.08, "isotope": "2H", "quadrupole_coupling_size_MHz": 0.203, "highest_NQR_line_MHz": 0.156}, "H6": {"Vzz_1e21_V_per_m2": 2.5, "asymmetry": 0.05, "isotope": "2H", "quadrupole_coupling_size_MHz": 0.173, "highest_NQR_line_MHz": 0.132}, "H7": {"Vzz_1e21_V_per_m2": 2.77, "asymmetry": 0.03, "isotope": "2H", "quadrupole_coupling_size_MHz": 0.191, "highest_NQR_line_MHz": 0.145}, "Cd": {"Vzz_1e21_V_per_m2": -8.06, "asymmetry": 0.33}, "C1": {"Vzz_1e21_V_per_m2": 2.99, "asymmetry": 0.75}, "C2": {"Vzz_1e21_V_per_m2": 3.2, "asymmetry": 0.71}, "C3": {"Vzz_1e21_V_per_m2": 2.44, "asymmetry": 0.3}, "C4": {"Vzz_1e21_V_per_m2": 2.17, "asymmetry": 0.22}, "C5": {"Vzz_1e21_V_per_m2": 3.79, "asymmetry": 0.2}, "C6": {"Vzz_1e21_V_per_m2": 2.88, "asymmetry": 0.98}, "C7": {"Vzz_1e21_V_per_m2": 2.64, "asymmetry": 0.41}, "O1": {"Vzz_1e21_V_per_m2": -14.2, "asymmetry": 0.67, "isotope": "17O", "quadrupole_coupling_size_MHz": 8.78, "highest_NQR_line_MHz": 2.45}, "O2": {"Vzz_1e21_V_per_m2": -11.4, "asymmetry": 0.64, "isotope": "17O", "quadrupole_coupling_size_MHz": 7.04, "highest_NQR_line_MHz": 1.98}, "O3": {"Vzz_1e21_V_per_m2": -10.9, "asymmetry": 0.69, "isotope": "17O", "quadrupole_coupling_size_MHz": 6.76, "highest_NQR_line_MHz": 1.88}, "S": {"Vzz_1e21_V_per_m2": -21.8, "asymmetry": 0.85, "isotope": "33S", "quadrupole_coupling_size_MHz": 36.6, "highest_NQR_line_MHz": 20.4}}}, "ground_state": {"method": "r²SCAN+rVV10", "program": "dft", "energy_above_hull_meV_per_atom": 204, "magnetic_order": "none"}, "notes_on_the_results": {"notes": ["Among the atoms of N, Vzz lies along 2 different directions.", "By Löwdin's projections, N's p orbital along the axis of Vzz holds 1.58 electrons, and the two across it 1.20 each on average. These counts move charge from anions to cations, so they compare only between sites with like neighbours, and to about 0.03 electron. In our tests such counts followed large changes of a gradient, but not always those of about 10%.", "Where the asymmetry is near 1, Vzz's sign and axis say little."]}, "run_times": {"this_property": ["r²SCAN+rVV10 single point with electric field gradients (76 atoms, 48 k-points): 31 s on 16 vCPUs (AMD EPYC).", "r²SCAN+rVV10 single point (76 atoms, 48 k-points): 47 s on 16 vCPUs (AMD EPYC).", "Together these used 21 vCPU-minutes."]}}